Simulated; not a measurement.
{"formula": "Cs4KMn3Br12", "space_group": "Im-3m", "property": "electric field gradients and quadrupole couplings", "method": {"name": "r²SCAN+U+rVV10 (U = 1.7 eV on Mn)", "program": "dft", "known_error": "In our tests on 74 crystals, none a known magnet or with a U, 83 quadrupole couplings lay typically 10% from the measured ones, but small ones can be far off, and in four salts with nearly degenerate d orbitals Fe's Mössbauer splittings were mostly 1.6 to 3 times too large."}, "notes": ["The gradients are for atoms at rest. Vzz is the tensor's principal value of largest size. A coupling is the size of eQVzz/h, for the isotope's tabulated quadrupole moment Q (Stone, IAEA, INDC(NDS)-0833, 2021). A site's number counts its element's sites in the structure's order.", "The gradients are those of the magnetic state, whose order, uneven filling of the orbitals or slight distortion can give a site a gradient or an asymmetry that the structure's symmetry forbids. Where it makes a site's atoms differ, the largest is given. An NQR line leaves out the hyperfine field of that order, which would split it.", "The remaining notes are on the crystal's structure and ground state.", "r²SCAN+U+rVV10 can choose the wrong magnetic order, or give one to a crystal that really has none."], "caution": "Some of these results are doubtful; see the notes after them.", "structure": {"cell": {"a": 10.975}, "sites": [["Cs", "8c", 0.25, 0.25, 0.25], ["K", "2a", 0, 0, 0], ["Mn", "6b", 0, 0.5, 0.5], ["Br", "12d", 0.25, 0, 0.5], ["Br", "12e", 0.2726, 0, 0]], "relaxed_in": "r²SCAN+U+rVV10 (U = 1.7 eV on Mn)", "starting_structure": "a calculated one from the Alexandria database"}, "values": {"sites": {"Cs": {"Vzz_1e21_V_per_m2": 1.45, "asymmetry": 0.0, "isotope": "133Cs", "quadrupole_coupling_size_MHz": 0.12, "highest_NQR_line_MHz": 0.026}, "K": {"Vzz_1e21_V_per_m2": 0.0}, "Mn": {"Vzz_1e21_V_per_m2": -4.84, "asymmetry": 0.0, "isotope": "55Mn", "quadrupole_coupling_size_MHz": 38.6, "highest_NQR_line_MHz": 11.6}, "Br1": {"Vzz_1e21_V_per_m2": 27.5, "asymmetry": 0.0, "Vzz_axis": "along ⟨100⟩ (towards a neighbouring Mn)", "isotope": "79Br", "quadrupole_coupling_size_MHz": 205, "highest_NQR_line_MHz": 103}, "Br2": {"Vzz_1e21_V_per_m2": 20.5, "asymmetry": 0.0, "Vzz_axis": "along ⟨100⟩ (towards a neighbouring Mn)", "isotope": "79Br", "quadrupole_coupling_size_MHz": 153, "highest_NQR_line_MHz": 76.6}}}, "ground_state": {"method": "r²SCAN+U+rVV10", "program": "dft", "energy_above_hull_meV_per_atom": 36, "magnetic_order": "ferromagnetic"}, "notes_on_the_results": {"notes": ["By Löwdin's projections, Br1's p orbital along the axis of Vzz holds 1.75 electrons, and the two across it 1.89 each on average; Br2's p orbital along the axis of Vzz holds 1.75 electrons, and the two across it 1.88 each on average. These counts move charge from anions to cations, so they compare only between sites with like neighbours, and to about 0.03 electron. In our tests an imbalance of under 0.2 electron followed the gradient poorly.", "At Cs and Mn, a coarser mesh of k-points may change the gradient by up to a quarter, or by 0.04 × 10²¹ V/m² where it is small.", "The remaining notes are on the crystal's structure and ground state.", "The electrons with a U may settle in several states, and this is the lowest that a search found in this cell.", "The ground state's Fermi level lies about 0.1 eV below a gap of about 3.2 eV, with 1 hole between them for every 20 atoms. A functional without exact exchange, or a high symmetry, can spread out a carrier that the real crystal traps.", "The crystal comes out as a metal with its U, which suits insulators: a U favours moments, and an order of charges or orbitals that would open a gap can be missed."]}, "run_times": {"this_property": ["r²SCAN+U+rVV10 single point with electric field gradients, 2 runs (20 atoms, spin-polarised): 38 s (6×6×6 k-mesh) and 49 s (7×7×7 k-mesh) on 16 vCPUs (Intel Xeon).", "r²SCAN+U+rVV10 single point (20 atoms, 256 k-points, spin-polarised): 76 s on 16 vCPUs (Intel Xeon).", "Together these used 43 vCPU-minutes."]}}